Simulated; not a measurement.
{"formula": "PbMgSn2Cl8", "space_group": "P2/m", "property": "Mössbauer parameters", "of": {"nucleus": "119Sn"}, "method": {"name": "r²SCAN+rVV10", "program": "dft", "known_error": "In our tests its isomer shifts missed 27 measured ones by 0.12 mm/s on average, and its splittings were typically a quarter off, and too large for tin(II)."}, "notes": ["The parameters are for atoms at rest. Velocities are for the γ ray of 23.87 keV. The splitting has the sign of eQVzz, for the excited level's tabulated quadrupole moment Q of −132 mb (Stone, IAEA, INDC(NDS)-0833, 2021).", "The isomer shift is against CaSnO₃ or SnO₂, from the density at the nucleus by a straight line that is fitted to the measured shifts of 27 sites. How well it ranks similar crystals hasn't been tested.", "Spin–orbit coupling is left out, which can move the gradients at and beside Pb and Sn. In our tests it moved some heavy elements' by next to nothing, and Bi's in Bi₂Se₃ by over half.", "Where the asymmetry is near 1, the signs and Vzz's axis say little.", "The remaining notes are on the crystal's structure and ground state.", "Without spin–orbit coupling, the gap in r²SCAN+rVV10 of a halide of Tl or Pb is typically about 10% too narrow.", "With spin–orbit coupling a gap in r²SCAN+rVV10 is usually too narrow, so it needn't be nearer the real one than the gap without."], "values": {"sites": {"Sn": {"isomer_shift_mm_per_s": 4.4, "quadrupole_splitting_mm_per_s": 0.13, "Vzz_1e21_V_per_m2": -1.37, "asymmetry": 0.96, "Vzz_axis": "along b"}}}, "structure": {"cell": {"a": 6.255, "b": 8.284, "c": 6.499, "beta": 90.34}, "sites": [["Pb", "1a", 0, 0, 0], ["Mg", "1b", 0, 0.5, 0], ["Sn", "2l", 0.5, 0.2644, 0.5], ["Cl", "2m", 0.2564, 0, 0.6369], ["Cl", "2n", 0.2241, 0.5, 0.6775], ["Cl", "4o", 0.2354, 0.279, 0.1436]], "relaxed_in": "r²SCAN+rVV10", "starting_structure": "a calculated one from the Alexandria database"}, "ground_state": {"method": "r²SCAN+rVV10", "program": "dft", "energy_above_hull_meV_per_atom": 77, "magnetic_order": "none"}, "notes_on_the_results": {"notes": ["By Löwdin's projections, Sn's valence shell holds 1.96 s and 1.28 p electrons, of which the p orbital along the axis of Vzz holds 0.43 electrons, and the two across it 0.42 each on average. These counts move charge from anions to cations, so they compare only between sites with like neighbours, and to about 0.03 electron. In our tests an imbalance of under 0.2 electron followed the gradient poorly. In a few test crystals an s electron was worth about +3.6 mm/s of shift, and a p electron −0.4."]}, "run_times": {"this_property": ["r²SCAN+rVV10 single point with electric field gradients (12 atoms, 108 k-points): 9 s on 16 vCPUs (Intel Xeon).", "r²SCAN+rVV10 single point (12 atoms, 108 k-points): 16 s on 16 vCPUs (Intel Xeon).", "Together these used 6.7 vCPU-minutes."]}}